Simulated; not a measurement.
{"material": "amorphous SiO₂/largely crystalline HfO₂ with an oxide layer of 75% Dy and 25% La", "family": "dipole layers between amorphous silica and largely crystalline hafnia", "design": {"dopant": "La", "codopant": "Dy", "share": 75}, "added_cations_1e14_per_cm2": {"Dy": 5.44, "La": 1.81}, "method": "Learned potentials made this structure. NEP89 quenched the two films, and PET-MAD relaxed them, and then, with every mass set to 25 u, melted the middle of the stack at 5000 K, held it at 3200 K for 4.5 ps, cooled it to 1400 K in 9 ps and then to 100 K, and relaxed it. r²SCAN in our DFT code at 500 eV (PAW, Γ point, dipole correction) then relaxed it for up to 12 steps, towards 0.12 eV/Å. Atoms tagged 0 stayed where the potentials put them, and those tagged 2 moved as one body. The undoped stacks' and crystalline oxides' values were calculated beforehand in our DFT code, with the same PAW files. A threshold shift is the vacuum step of a blank, which is the same stack with a layer of HfO₂, less this stack's. The learned potential is poor for open 4f shells, so it melted Y in place of Dy, and only the DFT relaxation tells the two apart. There Dy is trivalent, with its 4f electrons held in the core, so their levels are left out of the gap.", "check_against_measurements": "This method missed its check: for six elements, differences between mean shifts were 0.32 V off, where 0.25 was allowed and predicting no change gives 0.44. That supports a large change's direction, and not its size. The other quantities are unchecked. Measured with Dy alone, in other stacks: about −0.25 V from a 1 nm cap, of which an unknown share reached the interface (Van Elshocht et al., Journal of Vacuum Science and Technology B 27, 209, 2009).", "limits": "There is no silicon channel, gate metal or fixed charge, and the layer was put at the interface by hand. The potentials have no explicit long-range electrostatics. PET-MAD's energies favour large dipoles more than r²SCAN's do, so it probably exaggerates differences between layers. The slab's free faces can set its gap. The melt's height is fixed by an assumed volume for each oxide, which the added thickness mostly repeats.", "note": "This is one small glass. Its step scatters from glass to glass by 0.6 to 1.2 V, depending on the layer, so only the mean of many is a prediction. A state's shares are as our DFT code divides it among the atoms, and another division would give other shares.", "caution": "Some of these results are doubtful; see the notes after them.", "zero_of_the_shifts": "The blank only adds HfO₂ to HfO₂, which should shift nothing, yet its vacuum step lies 0.26 ± 0.05 V from that of the stack with no layer, for an unknown cause. So the zero of these shifts is unsure by about that much, and those from the blank were mostly more negative than the measured ones.", "threshold_shift_of_all_cells_V": {"mean": -0.403, "standard_error": 0.076, "cells": 128, "mean_from_the_stack_with_no_layer": -0.138}, "r2SCAN": {"vacuum_step_hafnia_less_silica_eV": -0.67, "slab_gap_eV": 4.242, "highest_filled_state_shares": {"Si": 0.0, "O": 0.95, "Hf": 0.04, "Dy": 0.01, "La": 0.0}, "lowest_empty_state_shares": {"Si": 0.0, "O": 0.4, "Hf": 0.6, "Dy": 0.0, "La": 0.0}, "threshold_shift_V": -1.422, "largest_force_left_eV_per_angstrom": 0.112, "dopants": {"Dy": {"effective_coordination_number": 5.46, "oxygen_bond_angstrom": 2.266, "share_of_its_oxygens_on_Si": 0.25, "share_of_its_oxygens_on_Hf": 0.71}, "La": {"effective_coordination_number": 5.4, "oxygen_bond_angstrom": 2.447, "share_of_its_oxygens_on_Si": 0.42, "share_of_its_oxygens_on_Hf": 0.5}}, "Si_O_Si_bridges": 44, "oxygens_on_one_Si": 8, "O_O_bonds": 0}, "structure_from_the_learned_potentials": {"cell_angstrom": [10.5, 10.5, 29.0], "elements": "Si O Si Si Si O O O O Si O O Si O O O O O Si O O Si O O Si Si O Si O Si O O O O Si O O Si O Si O O O Si Si O Si Si Si O Si O O O Si O O O O O O O O Si O O O O O Si O O O Hf Hf Hf Hf Hf Hf O Hf O Hf O O O O O Hf Hf O O O O Hf O O O Hf O O O O O Hf O O O O Hf Hf Hf Hf O O O O O O O O Hf O Hf O O O Hf O O O O Hf O O O O Hf O Hf O O Hf O O Dy La O O O Dy Dy Dy La O O O O O Dy O O O Dy", "tags": "11110110001110111110001100100110001001000111100100111100011001000011011112122121111121212221122221111212121121221211221111211221112211222222122211111111111111111111", "positions_angstrom": [[9.496, 8.205, 11.626], [7.167, 10.46, 11.547], [6.033, 9.378, 11.193], [2.19, 7.099, 9.429], [8.864, 7.868, 6.343], [8.84, 1.815, 12.404], [1.274, 5.803, 9.871], [5.533, 2.681, 6.68], [7.373, 4.471, 6.04], [2.384, 2.802, 8.896], [0.284, 7.406, 12.23], [9.428, 4.424, 10.317], [4.987, 3.58, 11.257], [10.433, 10.126, 8.571], [4.814, 10.146, 10.448], [8.821, 1.097, 9.843], [9.278, 7.839, 10.08], [3.04, 1.516, 9.634], [7.865, 7.512, 9.366], [9.747, 3.645, 5.392], [7.304, 3.575, 8.485], [9.928, 2.061, 5.772], [6.19, 3.74, 12.3], [8.318, 7.623, 12.563], [4.35, 5.27, 8.8], [6.373, 3.944, 7.191], [2.329, 8.055, 10.744], [0.784, 9.171, 7.559], [3.167, 4.187, 8.681], [2.39, 4.583, 12.819], [0.955, 4.289, 12.058], [6.188, 0.344, 5.662], [8.029, 0.079, 7.507], [1.421, 7.861, 8.245], [0.559, 4.46, 10.496], [2.064, 2.247, 7.433], [4.922, 0.519, 8.014], [2.58, 8.6, 15.084], [10.311, 8.581, 6.422], [8.949, 4.845, 6.173], [3.718, 6.763, 8.88], [5.624, 6.582, 13.997], [9.667, 9.816, 11.785], [8.464, 4.623, 9.022], [4.566, 0.975, 9.574], [1.906, 10.106, 6.876], [2.13, 1.106, 6.299], [8.669, 0.611, 11.411], [5.07, 1.144, 6.514], [5.334, 5.141, 7.532], [5.509, 8.206, 14.135], [6.841, 8.764, 14.891], [4.197, 8.801, 14.924], [7.581, 5.916, 9.53], [7.746, 10.481, 5.901], [3.649, 1.097, 5.716], [9.071, 6.394, 5.668], [5.044, 4.899, 10.247], [5.283, 2.256, 10.319], [9.815, 1.931, 7.401], [0.899, 1.515, 5.301], [1.52, 9.716, 15.549], [9.45, 4.824, 7.73], [9.256, 0.728, 8.34], [8.181, 7.773, 7.828], [7.981, 8.925, 5.462], [3.552, 3.652, 12.086], [2.297, 7.3, 16.082], [8.751, 1.072, 5.184], [1.923, 7.502, 12.219], [6.647, 8.267, 10.123], [1.044, 3.157, 9.693], [3.449, 8.813, 18.506], [7.163, 9.21, 23.387], [5.31, 7.658, 18.481], [8.913, 6.625, 22.288], [5.41, 1.374, 22.285], [3.728, 4.832, 19.68], [5.41, 6.623, 22.289], [1.474, 2.457, 16.273], [7.193, 5.069, 19.653], [6.412, 9.291, 17.831], [8.889, 2.574, 18.368], [1.977, 3.733, 19.897], [1.909, 0.004, 23.756], [7.41, 1.151, 18.0], [0.166, 5.217, 21.808], [1.878, 6.405, 20.119], [0.162, 9.212, 23.387], [1.91, 6.624, 22.292], [0.158, 10.466, 21.803], [1.887, 0.818, 20.053], [3.399, 3.805, 17.738], [3.659, 10.461, 21.801], [0.162, 3.96, 23.389], [7.162, 2.487, 21.997], [1.909, 2.81, 23.813], [5.438, 9.102, 20.064], [9.177, 7.605, 18.207], [3.657, 1.206, 18.113], [9.098, 6.4, 20.094], [8.913, 8.061, 23.815], [0.166, 3.7, 18.121], [5.41, 0.002, 23.758], [7.038, 10.318, 19.635], [0.162, 7.742, 21.997], [9.088, 6.658, 16.216], [7.476, 3.996, 17.838], [8.909, 0.003, 23.762], [3.846, 10.445, 19.684], [8.912, 1.374, 22.287], [3.662, 9.21, 23.386], [10.428, 10.35, 19.73], [1.911, 8.064, 23.816], [5.482, 3.888, 19.499], [5.364, 6.842, 16.612], [7.163, 10.46, 21.802], [3.66, 7.736, 22.0], [5.455, 1.148, 20.136], [8.711, 9.135, 19.617], [3.636, 6.224, 18.234], [7.232, 10.284, 16.259], [0.161, 2.494, 21.994], [1.99, 2.379, 18.264], [0.311, 6.22, 18.017], [7.162, 7.737, 21.998], [8.908, 5.252, 23.759], [1.989, 7.428, 18.247], [8.86, 1.182, 20.138], [0.062, 1.118, 18.157], [5.411, 2.81, 23.812], [3.658, 5.209, 21.806], [0.205, 5.005, 19.728], [5.403, 6.348, 20.14], [7.159, 5.211, 21.804], [3.66, 2.487, 21.998], [5.409, 5.251, 23.762], [3.66, 3.958, 23.389], [8.913, 2.811, 23.815], [1.908, 1.376, 22.284], [9.229, 2.719, 16.117], [5.412, 8.061, 23.812], [7.162, 3.958, 23.387], [1.911, 5.253, 23.768], [9.076, 9.212, 16.886], [0.232, 4.227, 15.992], [9.399, 8.316, 14.74], [7.288, 6.676, 18.338], [6.133, 1.294, 15.675], [8.039, 4.838, 14.207], [3.833, 5.361, 16.05], [7.088, 5.602, 16.158], [7.05, 5.746, 12.602], [7.514, 2.494, 14.155], [0.562, 8.73, 18.748], [8.898, 3.866, 19.949], [2.189, 4.552, 14.421], [2.159, 8.397, 13.509], [5.515, 4.064, 15.871], [5.442, 2.588, 17.5], [8.737, 0.243, 14.899], [5.47, 8.693, 12.542], [2.738, 6.124, 12.399], [0.082, 0.782, 15.99]]}, "structure_after_r2SCAN": {"cell_angstrom": [10.5, 10.5, 29.0], "elements": "Si O Si Si Si O O O O Si O O Si O O O O O Si O O Si O O Si Si O Si O Si O O O O Si O O Si O Si O O O Si Si O Si Si Si O Si O O O Si O O O O O O O O Si O O O O O Si O O O Hf Hf Hf Hf Hf Hf O Hf O Hf O O O O O Hf Hf O O O O Hf O O O Hf O O O O O Hf O O O O Hf Hf Hf Hf O O O O O O O O Hf O Hf O O O Hf O O O O Hf O O O O Hf O Hf O O Hf O O Dy La O O O Dy Dy Dy La O O O O O Dy O O O Dy", "tags": "11110110001110111110001100100110001001000111100100111100011001000011011112122121111121212221122221111212121121221211221111211221112211222222122211111111111111111111", "positions_angstrom": [[9.695, 8.238, 11.53], [7.311, 10.601, 11.626], [6.226, 9.494, 11.192], [2.202, 7.103, 9.402], [8.864, 7.868, 6.343], [9.168, 1.887, 12.316], [1.274, 5.822, 9.856], [5.533, 2.681, 6.68], [7.373, 4.471, 6.04], [2.384, 2.802, 8.896], [0.515, 7.575, 12.26], [9.461, 4.418, 10.319], [5.107, 3.615, 11.203], [10.433, 10.126, 8.571], [4.97, 10.215, 10.463], [8.823, 1.159, 9.808], [9.486, 7.769, 10.005], [3.083, 1.534, 9.639], [8.008, 7.524, 9.382], [9.747, 3.645, 5.392], [7.304, 3.575, 8.485], [9.928, 2.061, 5.772], [6.341, 3.822, 12.196], [8.516, 7.657, 12.44], [4.35, 5.27, 8.8], [6.373, 3.944, 7.191], [2.401, 8.157, 10.628], [0.784, 9.171, 7.559], [3.167, 4.187, 8.681], [2.552, 4.659, 12.703], [1.067, 4.332, 12.049], [6.188, 0.344, 5.662], [8.029, 0.079, 7.507], [1.421, 7.861, 8.245], [0.591, 4.47, 10.499], [2.064, 2.247, 7.433], [4.922, 0.519, 8.014], [2.936, 8.703, 14.927], [10.311, 8.581, 6.422], [8.949, 4.845, 6.173], [3.718, 6.763, 8.88], [5.604, 6.66, 13.899], [9.816, 9.855, 11.618], [8.478, 4.615, 9.037], [4.617, 1.007, 9.57], [1.906, 10.106, 6.876], [2.13, 1.106, 6.299], [8.83, 0.677, 11.378], [5.07, 1.144, 6.514], [5.334, 5.141, 7.532], [5.754, 8.284, 14.094], [7.166, 8.802, 14.715], [4.533, 9.047, 14.883], [7.639, 5.943, 9.575], [7.746, 10.481, 5.901], [3.649, 1.097, 5.716], [9.071, 6.394, 5.668], [5.103, 4.94, 10.212], [5.354, 2.308, 10.241], [9.815, 1.931, 7.401], [0.899, 1.515, 5.301], [1.779, 9.758, 15.28], [9.45, 4.824, 7.73], [9.256, 0.728, 8.34], [8.181, 7.773, 7.828], [7.981, 8.925, 5.462], [3.669, 3.652, 12.022], [2.75, 7.395, 15.908], [8.751, 1.072, 5.184], [2.157, 7.573, 12.109], [6.88, 8.408, 10.124], [1.055, 3.154, 9.702], [3.969, 8.879, 18.325], [7.732, 9.3, 23.131], [5.833, 7.751, 18.274], [9.482, 6.716, 22.032], [5.98, 1.464, 22.03], [4.271, 4.915, 19.436], [5.98, 6.714, 22.033], [2.007, 2.631, 16.037], [7.73, 5.147, 19.43], [6.805, 9.449, 17.629], [9.417, 2.644, 18.14], [2.541, 3.802, 19.661], [2.479, 0.095, 23.501], [7.954, 1.226, 17.731], [0.735, 5.307, 21.553], [2.45, 6.477, 19.884], [0.732, 9.303, 23.132], [2.48, 6.714, 22.037], [0.728, 10.557, 21.548], [2.428, 0.894, 19.766], [3.954, 3.885, 17.505], [4.229, 10.552, 21.546], [0.732, 4.051, 23.134], [7.732, 2.577, 21.742], [2.479, 2.901, 23.557], [5.997, 9.173, 19.88], [9.736, 7.631, 18.006], [4.206, 1.269, 17.844], [9.674, 6.471, 19.849], [9.482, 8.152, 23.559], [0.702, 3.699, 17.952], [5.98, 0.093, 23.502], [7.583, 10.39, 19.392], [0.732, 7.833, 21.742], [9.73, 6.554, 15.982], [7.999, 4.072, 17.634], [9.479, 0.093, 23.506], [4.408, 10.533, 19.433], [9.482, 1.465, 22.032], [4.232, 9.3, 23.13], [10.981, 10.431, 19.445], [2.481, 8.154, 23.56], [6.023, 3.972, 19.287], [5.932, 6.956, 16.391], [7.733, 10.55, 21.546], [4.23, 7.826, 21.744], [6.018, 1.24, 19.861], [9.261, 9.217, 19.364], [4.194, 6.302, 17.969], [7.636, 10.373, 16.036], [0.731, 2.585, 21.739], [2.552, 2.465, 17.979], [0.912, 6.197, 17.781], [7.732, 7.827, 21.743], [9.478, 5.343, 23.504], [2.534, 7.489, 18.048], [9.438, 1.269, 19.871], [0.549, 1.126, 17.804], [5.981, 2.901, 23.556], [4.227, 5.3, 21.55], [0.767, 5.03, 19.514], [5.949, 6.426, 19.899], [7.729, 5.301, 21.548], [4.23, 2.578, 21.743], [5.979, 5.342, 23.506], [4.23, 4.049, 23.134], [9.483, 2.901, 23.559], [2.478, 1.466, 22.028], [9.728, 2.974, 15.844], [5.981, 8.152, 23.557], [7.731, 4.049, 23.132], [2.481, 5.344, 23.513], [9.352, 9.108, 16.676], [0.725, 4.548, 15.91], [9.766, 8.385, 14.575], [7.832, 6.767, 18.121], [6.546, 1.397, 15.471], [8.207, 5.07, 13.936], [4.386, 5.49, 15.779], [7.632, 5.656, 16.018], [7.072, 5.914, 12.445], [7.861, 2.712, 14.02], [1.07, 8.775, 18.467], [9.429, 3.941, 19.728], [2.478, 4.766, 14.305], [2.668, 8.398, 13.344], [6.052, 4.152, 15.665], [5.954, 2.667, 17.304], [9.165, 0.323, 14.764], [5.698, 8.709, 12.484], [2.891, 6.143, 12.118], [0.58, 1.068, 15.621]]}, "notes_on_the_results": {"known_limit": "Where our DFT code holds a lanthanide's 4f shell in the core, it uses pslibrary's PAW files with an added f projector. That projector was set by agreement with VASP, so a repeat in VASP isn't wholly independent. "}, "run_times": ["melt and quench of 2 cells with the learned potential PET-MAD, 64 runs (164 atoms): 2,496 to 7,906 s each on 4 vCPUs (AMD EPYC, Intel Xeon).", "r²SCAN relaxation in our DFT code, 128 runs (164 atoms): 144 to 1,318 s each on 16 vCPUs (AMD EPYC, Intel Xeon).", "HSE06 single point in our DFT code, 4 runs (164 atoms): 440 to 667 s each on 16 vCPUs (AMD EPYC)."]}